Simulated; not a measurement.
{"formula": "Cs4SnBr6", "space_group": "R-3c", "property": "effective masses", "method": {"name": "r²SCAN+rVV10 without spin–orbit coupling or phonons, as the bare bands' conductivity masses, averaged over each edge's carriers at 300 K", "program": "The DFT code and BoltzTraP2 26.3.1", "known_error": "We have no test on bands as narrow as its holes', whose masses depend strongly on the functional, and whose real carriers often hop as small polarons, while in our tests the electrons' masses of 12 semiconductors were 8% off HSE06's."}, "notes": ["A carrier's mass is the harmonic mean over directions.", "The distance to the next band is the least at one k-point, among the states within 0.1 eV of the edge.", "Spin–orbit coupling on its heavy atoms can change the masses markedly.", "Spin–orbit coupling splits a degenerate valence top, and can make the holes' density-of-states mass lighter.", "Coordinates of k are in the reciprocal axes of the conventional cell.", "The remaining notes are on the crystal's structure and ground state.", "The gap of a halide in r²SCAN+rVV10 is typically 25 to 35% too narrow, by our tests."], "values": {"electron_mass_mₑ": 1.4, "electron_masses_by_direction_mₑ": {"in the ab plane": 1.3, "along c": 1.5}, "electron_density_of_states_mass_mₑ": 1.3, "effective_density_of_conduction_states_at_300_K_per_cm3": 3.6e+19, "conduction_bottom_at": "Γ", "distance_to_the_next_conduction_band_eV": 0.17, "hole_mass_mₑ": 6.3, "hole_masses_by_direction_mₑ": {"in the ab plane": 5.6, "along c": 8.7}, "hole_density_of_states_mass_mₑ": 7.7, "effective_density_of_valence_states_at_300_K_per_cm3": 5.4e+20, "valence_top_at": "zone-boundary point k = (0, 0, 1.5)", "distance_to_the_next_valence_band_eV": 0.0}, "structure": {"cell": {"a": 13.548, "c": 17.217}, "sites": [["Cs", "6a", 0, 0, 0.25], ["Cs", "18e", 0.3761, 0, 0.25], ["Sn", "6b", 0, 0, 0], ["Br", "36f", 0.0288, 0.193, 0.3992]], "relaxed_in": "r²SCAN+rVV10", "starting_structure": "a calculated one from the Materials Cloud three-dimensional crystals database, as copied in the data set Massive Atomic Diversity"}, "ground_state": {"method": "r²SCAN+rVV10", "program": "dft", "energy_above_hull_meV_per_atom": 0, "magnetic_order": "none"}, "notes_on_the_results": {"notes": ["Two bands meet at the valence top, to within 5 meV."]}, "run_times": {"this_property": ["r²SCAN+rVV10 single point with band energies, 6 runs (22 atoms, 3×3×3 k-mesh): from 9 s (bands at 5 k-points) to 58 s (bands at 320 k-points) on 16 vCPUs (AMD EPYC), summing to 3.4 min.", "r²SCAN+rVV10 single point with band energies (22 atoms, 3×3×3 k-mesh, bands at 1 k-point): 17 s on 4 vCPUs (AMD EPYC).", "BoltzTraP2, band interpolation and Boltzmann transport (22 atoms, 8 bands, 241 irreducible k-points): 5 s on 4 vCPUs (AMD EPYC).", "Together these used 56 vCPU-minutes."]}}